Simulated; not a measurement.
{"formula": "Sc2Pd3Al9", "space_group": "C2/c", "property": "Bader charges", "method": {"name": "r²SCAN, with Bader's analysis of the density", "program": "our DFT code", "known_error": "In our tests on over 100 crystals, our DFT code's and VASP's mean charges of an element differed by 0.01 e in the median, and by about 0.3 e at most, in perchlorates, where our DFT code's match a calculation with all the electrons."}, "notes": ["Sites are numbered by element in the order of the structure's list, and are given only where an element's atoms differ by 0.05 e or more.", "A Bader charge is not an oxidation state: in a salt it's usually smaller, and in an alloy it also counts how the atoms share the space.", "Our own script averages the atoms' charges, and gives any maximum of the density on a bond between two like atoms of a non-metal or metalloid to those atoms.", "Electrons between the atoms, as in an electride, count as an atom's unless the density has a maximum there."], "caution": "The crystal's structure or ground state is in some doubt; see the notes after the results.", "structure": {"cell": {"a": 13.074, "b": 7.521, "c": 10.195, "beta": 115.21}, "sites": [["Sc", "8f", 0.1691, 0.0838, 0.25], ["Pd", "4c", 0.25, 0.25, 0], ["Pd", "8f", 0.086, 0.2417, 0.5004], ["Al", "4e", 0, 0.3679, 0.25], ["Al", "8f", 0.0574, 0.08, 0.9213], ["Al", "8f", 0.1053, 0.3133, 0.7482], ["Al", "8f", 0.106, 0.4141, 0.0646], ["Al", "8f", 0.2256, 0.4152, 0.4238]], "relaxed_in": "r²SCAN", "starting_structure": "a calculated one from the Alexandria database"}, "values": {"mean_charges_e": {"Sc": 1.39, "Pd": -3.8, "Al": 0.96}, "charges_of_unlike_sites_e": {"Al1": 0.8, "Al2": 1.04, "Al3": 0.77, "Al4": 1.08, "Al5": 1.02}, "mean_basin_volumes_Å3": {"Sc": 12.3, "Pd": 32.3, "Al": 11.7}}, "ground_state": {"method": "r²SCAN", "program": "our DFT code", "energy_above_hull_meV_per_atom": 13, "magnetic_order": "ferromagnetic"}, "notes_on_the_results": {"notes": ["The remaining notes are on the crystal's structure and ground state.", "DFT often gives a metal weak moments that the real one lacks, so this one's may not be real."]}, "run_times": {"this_property": ["Our DFT code, r²SCAN single point with Bader charges (28 atoms, 200 k-points, spin-polarised): 1.9 min on 16 vCPUs (AMD EPYC)."]}}